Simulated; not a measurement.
{"formula": "RbZn2(BO3)Cl2", "space_group": "R32", "property": "point defect", "of": {"defect": "interstitial H"}, "method": {"name": "HSE06 supercell at one k-point, with the atoms held where r²SCAN left them after a search in PBEsol, and corrected for its size", "program": "VASP 6.6.1, with our DFT code for the band gap and the permittivities, and pydefect 0.10.1 for the correction", "known_error": "Hydrogen's levels were 0.09 eV from measured ones on average in eight semiconductors, though in wide gaps it came out deep where a shallow state is also seen."}, "notes": ["Charges from +1 to −1 were calculated, in a supercell of 54 atoms whose images lie 9.9 Å apart. There, at one mean-value k-point, away from Γ, VASP relaxed eleven defect structures with PBEsol, and then, with r²SCAN, the best at each charge that the defect held. A relaxation stops, often at its first step in the second functional, once it is predicted to gain under 4 meV more in the first or 8 meV in the second, and that gain is counted. One that runs out of steps may have up to 50 meV left. The size correction (after Kumagai and Oba) uses a static permittivity of 4.5 to 5.2 by axis.", "Only its likeliest places were calculated, so a lower one may have been missed. Only the nearest neighbours are listed, so longer bonds may be left out.", "The remaining notes are on the crystal's structure and ground state.", "The gap in r²SCAN is typically 20 to 30% too narrow, by our tests."], "caution": "Some of these results are doubtful; see the notes after them.", "values": {"host_band_gap_eV": 5.61, "stable_charges": [1, -1], "transition_levels": [{"charges": "+1/-1", "above_valence_band_eV": 3.85, "below_conduction_band_eV": 1.75}]}, "structure": {"cell": {"a": 4.972, "c": 27.379}, "sites": [["Rb", "3a", 0, 0, 0], ["Zn", "6c", 0, 0, 0.1926], ["B", "3b", 0, 0, 0.5], ["O", "9e", 0.7236, 0, 0.5], ["Cl", "6c", 0, 0, 0.275]], "relaxed_in": "r²SCAN", "starting_structure": "a calculated one from the Open Quantum Materials Database"}, "ground_state": {"method": "r²SCAN", "program": "our DFT code", "energy_above_hull_meV_per_atom": 0, "magnetic_order": "none"}, "notes_on_the_results": {"notes": ["VASP then ran HSE06 on three of the defect's structures and on the perfect cell, with the atoms held. Those are the states that were stable in r²SCAN or might become so, and the hybrid hasn't tested any other charge. The valence-band top is the perfect cell's highest level, moved by r²SCAN's step from its k-point to the true top, and the gap of 5.6 eV is HSE06's by our DFT code.", "As the Fermi level rises through the gap, the defect's charge goes from +1 to −1. (+1/−1) lies 3.85 eV above the valence-band top and 1.75 eV below the conduction-band bottom. It takes more than one electron at once (negative U), and there the charge 0 lies 0.79 eV higher.", "Counting from the valence-band top, the study from r²SCAN's energies, in the same gap, has (+1/−1) at 3.72 eV.", "At a charge of +1, it has 1 O at 0.97 Å. At a charge of −1, it has 1 B at 1.25 Å.", "HSE06 often makes so wide a gap too narrow, by a few tenths of an eV or, in the widest, by over 2 eV, so levels may lie further from one edge or both than is given, and one just inside the true gap may be missed."]}, "run_times": {"this_property": ["Our DFT code, r²SCAN single point (9 atoms, 49 k-points): 8 s on 4 vCPUs (AMD EPYC).", "Our DFT code, HSE06 single point with band energies (9 atoms, 32 k-points, bands at 1 k-point): 23 s on 16 vCPUs (AMD EPYC).", "Our DFT code, r²SCAN single point with band energies (9 atoms, 108 k-points, bands at 4 k-points): 10 s on 4 vCPUs (AMD EPYC).", "Our DFT code, r²SCAN DFPT Γ-point phonons, permittivity and Born charges with their ground state (9 atoms, 49 k-points, further k-points of its own for the field's response): 23 s on 16 vCPUs (AMD EPYC).", "pydefect, finite-size charge corrections, 13 runs: 2 to 3 s each on 4 vCPUs (AMD EPYC), summing to 30 s.", "Its runs, timed or not, include those on the perfect crystal, and the semilocal search for the defect's structures."]}}